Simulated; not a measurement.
{"material": "amorphous Al₄₉Si₃₄La₁₇ oxynitride with 8% N", "nominal_atomic_percent": {"Al": 18.8, "La": 6.52, "N": 4.93, "O": 56.69, "Si": 13.05}, "how_its_cells_were_made": "The learned potential PET-MAD-S 1.6 cooled 6 melts of about 100 atoms (starting temperature 3900 to 4400 K) at 85 to 96 K/ps, with its pressure corrected to DFT's, to 45% of their starting temperature, and then to 300 K in a few ps. VASP, in r²SCAN+rVV10 without spin, then relaxed each glass's atoms and volume at 0 K. Springs kept the hot anions from pairing. So fast a quench leaves more disorder than a real glass has, and the composition may really crystallise or unmix.", "cell": "Number 5 of 6. One cell's values scatter about the glass's.", "atoms_in_the_cell": {"Al": 19, "La": 6, "N": 5, "O": 56, "Si": 13}, "structure": {"method": "A learned potential's quench, last relaxed in r²SCAN+rVV10 by our DFT code.", "cubic_cell_side_angstrom": 10.76, "positions_angstrom": {"Al": [[0.23, 1.2, 2.81], [0.38, 4.93, 10.13], [6.32, 1.47, 2.26], [3.81, 4.09, 5.74], [7.68, 4.28, 3.26], [6.89, 7.15, 3.72], [4.78, 1.63, 7.43], [0.47, 8.95, 3.52], [6.87, 8.53, 8.78], [1.18, 5.24, 5.35], [5.21, 5.52, 8.54], [2.02, 3.34, 8.1], [8.78, 9.6, 6.38], [8.52, 4.96, 6.05], [3.35, 9.52, 7.49], [9.72, 2.63, 8.23], [6.66, 2.68, 5.56], [7.52, 0.69, 7.76], [3.34, 9.42, 10.5]], "La": [[7.44, 3.39, 10.43], [5.47, 10.02, 4.89], [2.0, 1.86, 0.2], [1.49, 0.85, 6.16], [0.4, 8.23, 8.7], [9.22, 6.92, 1.5]], "N": [[9.33, 0.55, 6.63], [10.41, 7.41, 3.7], [3.84, 8.34, 6.17], [1.39, 4.7, 3.58], [3.42, 5.83, 1.75]], "O": [[9.9, 10.3, 3.3], [4.79, 1.19, 3.23], [6.33, 9.5, 10.13], [8.32, 1.78, 8.84], [7.95, 1.94, 4.55], [4.54, 5.6, 6.8], [10.26, 5.56, 5.83], [7.17, 0.08, 2.83], [2.06, 0.92, 2.96], [6.43, 1.14, 6.43], [9.16, 3.17, 6.49], [5.84, 7.27, 7.96], [1.63, 6.58, 10.29], [8.42, 7.73, 8.92], [1.67, 9.99, 10.36], [4.12, 0.19, 0.07], [5.79, 0.89, 8.77], [0.11, 0.55, 1.07], [9.9, 3.65, 9.66], [9.43, 4.35, 3.18], [10.12, 8.84, 0.05], [0.64, 2.27, 7.86], [7.93, 8.39, 2.78], [4.17, 6.03, 9.81], [2.99, 7.75, 3.6], [4.01, 0.18, 6.62], [10.32, 6.06, 8.99], [2.16, 4.25, 6.55], [5.99, 7.52, 5.24], [3.08, 2.42, 4.88], [0.09, 5.14, 1.13], [3.82, 8.89, 8.97], [5.9, 4.04, 9.01], [1.59, 9.39, 4.84], [6.38, 1.24, 0.52], [1.81, 3.9, 9.76], [1.73, 6.84, 5.8], [8.1, 5.68, 10.42], [3.97, 4.91, 4.21], [3.57, 8.02, 0.83], [7.4, 9.67, 7.55], [6.91, 3.09, 2.25], [5.41, 7.83, 2.8], [7.19, 4.28, 5.02], [8.08, 5.33, 7.7], [7.29, 5.85, 2.62], [3.29, 2.17, 8.21], [3.27, 3.14, 2.26], [7.84, 9.62, 4.92], [1.18, 9.07, 1.97], [9.86, 8.22, 6.39], [8.23, 6.57, 5.07], [0.4, 2.75, 1.94], [10.6, 1.78, 4.51], [5.1, 3.07, 6.32], [1.63, 9.79, 7.53]], "Si": [[3.11, 6.43, 0.14], [8.67, 6.12, 8.97], [5.04, 7.15, 6.47], [8.3, 9.85, 3.37], [3.29, 1.9, 3.38], [3.96, 7.36, 2.37], [9.26, 1.79, 5.48], [0.49, 9.76, 0.72], [5.67, 0.22, 10.26], [2.98, 4.68, 2.94], [9.77, 7.07, 5.17], [0.13, 4.25, 2.52], [2.52, 8.05, 5.13]]}}, "density": {"method": "The volume that VASP's r²SCAN+rVV10 gave after the learned potential's quench.", "known_error": "It was 4% from the measured density (root mean square) in 45 oxide glasses and dense films.", "g_per_cm3": 3.57}, "thermal_conductivity": {"method": "Calculated by the harmonic theory of Allen and Feldman, in r²SCAN+rVV10 without spin, by our plane-wave PAW DFT code. That relaxed the cell's atoms again at its volume, to 0.003 eV/Å, and found its force constants by perturbation theory, at 500 eV and Γ. They were interpolated to 4×4×4 wavevectors, with the long-ranged forces of the Born charges. A mode's diffusivity sums its couplings to the others by the heat flux, and we gave that sum's delta function a Gaussian's standard deviation of 1.4 meV, which is four spacings of the lower half of the modes. The modes have Bose–Einstein statistics, and the structure is frozen at every temperature. Anharmonicity, the long free paths of sound waves, any electrons' heat and a film's interfaces are left out.", "known_error": "It usually reads low, and it failed its check on films. For about 55 bulk oxide glasses at room temperature, it gave a median 0.8 of the measured value, and 0.65 to 1.1 for eight in ten. About a quarter of those were measured as diffusivities, which we multiplied by our own heat capacities. For 19 oxide and nitride films the median was 0.8 too, but that range was 0.5 to 1.6, and it predicted the changes between one laboratory's films no better than assuming none. In–Zn and In–Ga–Zn oxides read 0.45 to 0.75, and no oxide of Hf or Zr could be checked. Other temperatures are nearly unchecked, and the cold values can be much lower still, as Si₃N₄'s was at 100 K.", "at_300_k_w_per_m_k": 0.981, "along_x_y_and_z_at_300_k_w_per_m_k": [1.02, 0.992, 0.933], "by_temperature_w_per_m_k": {"100 K": 0.431, "150 K": 0.637, "200 K": 0.79, "250 K": 0.9, "300 K": 0.981, "400 K": 1.09, "500 K": 1.15, "600 K": 1.19}}, "dielectric_response": {"method": "Perturbation theory in r²SCAN+rVV10 by our DFT code, on a shifted 2×2×2 mesh, with the ions' part from the harmonic modes at Γ. One soft mode can dominate that part in a cell.", "known_error": "These weren't themselves checked against measurements. In 356 oxide cells both constants were a median 2% above those of a method in VASP, whose static constant erred by about 25% against measured oxides. That one was 1.6 to 1.8 times too high for five of nine films with much La or Zr, and only 0.4 to 0.6 of the four highest measured constants, those of Nb₂O₅, SrTa₂O₆, LaLuO₃ and a bismuth borate.", "electronic_dielectric_constant": 2.98, "static_dielectric_constant": 10.9, "mean_born_charges_e": {"Al": 2.76, "La": 3.96, "N": -2.13, "O": -1.89, "Si": 3.09}}, "run_times": ["r²SCAN+rVV10 relaxation, perturbation theory with a field and Allen–Feldman sums in our DFT code (99 atoms): 386 s on 16 vCPUs (AMD EPYC)."]}